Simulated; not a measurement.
{"formula": "NdCoH6", "space_group": "R-3m", "property": "orbital make-up of the electronic states", "method": {"name": "r²SCAN, with Löwdin's projections of the states", "program": "our DFT code", "known_error": "In our tests on 61 crystals, our DFT code and VASP agreed within 0.05 eV on a centre and 1 point on a share nine times in ten, but another choice of orbitals often changes a share by 10 to 60% of itself, and typically moves a centre by 0.1 eV, or by 0.3 for an early metal's d and 0.7 for a metal's p."}, "notes": ["Our DFT code projects the states on free atoms' orbitals, made orthogonal by Löwdin's method, and our own script averages over energy, so counts and shares are approximate.", "A shell's centre is the mean energy of the middle 80% of its filled states, over all its element's atoms, and its marks are the means around their 10% and 90% points. Its count includes its share of the bonds, so a formally empty shell has one too.", "Energies are from the valence-band top, and states are counted down to −12 eV, or −17 for Nd 5d. A shell may have gaps between its marks, so its centre is a mean and needn't be a level. Weight in a distant band can pull a mark far out, and the centre too.", "The shares of the highest filled and the lowest empty state are means over any states that are degenerate with them. Those within 0.3 eV can differ, since a flatter band nearby can outweigh that state.", "The rest of the states lies in shells that aren't named, such as most elements' outer s, or in no orbital, as between the atoms. Most metals' empty p shells aren't projected on, so their neighbours' counts and shares take in part of that weight.", "The d shell of Nd is wide enough to take in part of the neighbours' states, so its weight in the filled states can be too high.", "The remaining notes are on the crystal's structure and ground state.", "Nd is calculated as trivalent, with its 4f electrons held in the core, so their moment and levels are left out. Its PAW file is pslibrary's, regenerated with an added f projector that was set by agreement with VASP.", "The gap in r²SCAN is usually too narrow, but the 4f levels that are left out, above all Pr's and Tb's, can really lie inside a wide gap, and make the real one narrower still."], "values": {"filled_shells": {"Nd 5d": {"electrons_per_atom": 1.8, "centre_eV": -2.83, "lower_mark_eV": -5.2, "upper_mark_eV": -0.9}, "Co 3d": {"electrons_per_atom": 7.9, "centre_eV": -0.86, "lower_mark_eV": -3.5, "upper_mark_eV": -0.1}, "H 1s": {"electrons_per_atom": 1.2, "centre_eV": -3.06, "lower_mark_eV": -5.9, "upper_mark_eV": -1.1}}, "shares_within_0.3_eV_of_the_valence_band_top_percent": {"Co 3d": 91, "H 1s": 6, "Nd 5d": 1, "the rest": 2}, "shares_within_0.3_eV_of_the_conduction_band_bottom_percent": {"Co 3d": 54, "Nd 5d": 35, "H 1s": 9, "the rest": 1}, "shares_of_the_highest_filled_state_percent": {"Co 3d": 86, "H 1s": 12, "the rest": 2}, "shares_of_the_lowest_empty_state_percent": {"Co 3d": 60, "Nd 5d": 34, "H 1s": 6}}, "structure": {"cell": {"a": 4.439, "c": 11.259}, "sites": [["Nd", "3a", 0, 0, 0], ["Co", "3b", 0, 0, 0.5], ["H", "18h", 0.1688, 0.8312, 0.2399]], "relaxed_in": "r²SCAN", "starting_structure": "a calculated one from the Alexandria database"}, "ground_state": {"method": "r²SCAN", "program": "our DFT code", "energy_above_hull_meV_per_atom": 0, "magnetic_order_without_4f_moments": "none"}, "run_times": {"this_property": ["Our DFT code, r²SCAN single point with density of states (8 atoms, 7×7×7 k-mesh, 15×15×15 k-mesh for the density of states): 6 s on 16 vCPUs (Intel Xeon)."]}}